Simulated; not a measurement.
{"formula": "BiZn2VO6", "space_group": "P-1", "property": "point defect", "of": {"defect": "Tb on Bi's site"}, "method": {"name": "HSE06 supercell at one k-point, with the atoms held where r²SCAN left them after a search in PBEsol, and corrected for its size, with the 4f electrons of Tb held in the core, as many as Tb³⁺ has", "program": "VASP 6.6.1, with our DFT code for the band gap and the permittivities, and pydefect 0.10.1 for the correction", "known_error": "This sort of defect wasn't checked systematically, but donors' levels deeper than 0.1 eV were 0.3 eV from measured ones on average, and anion vacancies' 0.5 eV; any level at which the 4f shell of Tb gains or loses an electron is missing, and so is any charge that needs one; it binds localised holes less deeply than our study in r²SCAN, by up to 2 eV in the widest gaps."}, "notes": ["Charges from +2 to −2 were calculated, in a supercell of 80 atoms whose images lie 10.5 Å apart. There, at one mean-value k-point, away from Γ, VASP relaxed 17 defect structures with PBEsol, and then, with r²SCAN, the best at each charge that the defect held. A relaxation stops, often at its first step in the second functional, once it is predicted to gain under 4 meV more in the first or 8 meV in the second, and that gain is counted. One that runs out of steps may have up to 50 meV left. The size correction (after Kumagai and Oba) uses a static permittivity of 12.7 to 18.4 by axis.", "The 4f electrons of Tb are held in the core, so any band edge, level or trapping that they would bring is left out.", "An electron that might trap itself beside it wasn't sought. This Tb has no valence electron left to give once the defect's charge is 0, so at +2 the further holes are on the host's atoms. Only the nearest neighbours are listed, so longer bonds may be left out."], "caution": "Some of these results are doubtful; see the notes after them.", "structure": {"cell": {"a": 5.725, "b": 6.863, "c": 6.897, "alpha": 80.32, "beta": 79.11, "gamma": 80.56}, "sites": [["Bi", "2i", 0.2157, 0.2963, 0.2147], ["Zn", "2i", 0.2762, 0.9082, 0.5885], ["Zn", "2i", 0.2792, 0.3876, 0.6719], ["V", "2i", 0.2284, 0.8052, 0.1148], ["O", "2i", 0.009, 0.3131, 0.8941], ["O", "2i", 0.135, 0.6605, 0.6209], ["O", "2i", 0.1393, 0.9848, 0.279], ["O", "2i", 0.3373, 0.9058, 0.8823], ["O", "2i", 0.3581, 0.1904, 0.494], ["O", "2i", 0.4448, 0.6222, 0.1944]], "relaxed_in": "r²SCAN", "starting_structure": "a calculated one from the Materials Project"}, "values": {"host_band_gap_eV": 4.05, "stable_charges": [2, 0], "further_charges_may_be_stable": true, "transition_levels": [{"charges": "+2/0", "above_valence_band_eV": 0.66, "below_conduction_band_eV": 3.39}]}, "ground_state": {"method": "r²SCAN", "program": "our DFT code", "energy_above_hull_meV_per_atom": 3, "magnetic_order": "none"}, "notes_on_the_results": {"notes": ["VASP then ran HSE06 on three of the defect's structures and on the perfect cell, with the atoms held. Those are the states that were stable in r²SCAN or might become so, and the hybrid hasn't tested any other charge. The valence-band top is the perfect cell's highest level, moved by r²SCAN's step from its k-point to the true top, and the gap of 4.0 eV is HSE06's by our DFT code. These values leave out spin–orbit coupling, which narrows the ground state's gap by 0.03 eV.", "As the Fermi level rises through the gap, the defect's charge goes from +2 to 0. (+2/0) lies 0.66 eV above the valence-band top and 3.39 eV below the conduction-band bottom. It takes more than one electron at once, but there the charge +1 lies 0.05 eV higher, so near that a negative U isn't shown. No negative state was found to be stable in the gap.", "Counting from the valence-band top, the study from r²SCAN's energies, in the same gap, has (+1/0) at 0.84 eV. That study's energy at a charge of +1 isn't plain r²SCAN's, whose self-interaction tends to spread a carrier. The trapped hole's energy is taken from its orbital, as calculated in the same structure without that carrier.", "At a charge of 0, it has 7 O at 2.17 to 2.62 Å, where Bi had 5 O at 2.11 to 2.72 Å. At a charge of +2, it has 8 O at 2.30 to 2.49 Å, where Bi had 3 O at 2.11 to 2.21 Å, and lies 0.5 Å off the site, and one O atom has moved 0.9 Å off its site, and two O have formed a bond of 1.53 Å.", "At a charge of +2, HSE06 leaves a force of 0.8 eV/Å, net of any in the perfect cell, on an atom, so that state might gain up to some tenths of an eV by relaxing. With self-interaction taken out, the study in r²SCAN traps a hole 0.84 eV from the valence-band top, at a charge of +1. Methods can differ by half an eV or more on such a carrier, even on one structure.", "In the study in r²SCAN, the last hole at a charge of +2 is bound hardly more deeply, if at all, than one that traps itself in the perfect crystal, which gains 0.45 eV with its self-interaction avoided. So it may belong or pass to the host, and that charge may not be stable. In such a compound of Bi and V, HSE06's gap may be too wide as well as too narrow, and the levels' depths err with it.", "The remaining notes are on the crystal's structure and ground state.", "Without spin–orbit coupling, a wide gap in r²SCAN of an oxide of Bi is typically within about 10% of the measured edge of absorption."]}, "run_times": {"this_property": ["Our DFT code, r²SCAN single point (20 atoms, 36 k-points): 10 s on 4 vCPUs (Intel Xeon Platinum 8488C).", "Our DFT code, HSE06 single point with band energies (20 atoms, 30 k-points, bands at 5 k-points): 3.4 min on 16 vCPUs (Intel Xeon).", "Our DFT code, r²SCAN single point with band energies (20 atoms, 80 k-points, bands at 4 k-points): 7 s on 16 vCPUs (Intel Xeon).", "Our DFT code, r²SCAN DFPT Γ-point phonons, permittivity and Born charges with their ground state (20 atoms, 36 k-points, further k-points of its own for the field's response): 37 s on 16 vCPUs (AMD EPYC).", "pydefect, finite-size charge corrections, 22 runs: 2 to 6 s each on 4 vCPUs, summing to 64 s.", "Its runs, timed or not, include those on the perfect crystal, and the semilocal search for the defect's structures."]}}